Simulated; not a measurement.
{"material": "amorphous SiO₂/largely crystalline HfO₂ with an oxide layer of Lu", "family": "dipole layers between amorphous silica and largely crystalline hafnia", "design": {"dopant": "Lu", "codopant": null, "share": 50}, "added_cations_1e14_per_cm2": {"Lu": 7.26}, "method": "Learned potentials made this structure. NEP89 quenched the two films, and PET-MAD relaxed them, and then, with every mass set to 25 u, melted the middle of the stack at 5000 K, held it at 3200 K for 4.5 ps, cooled it to 1400 K in 9 ps and then to 100 K, and relaxed it. r²SCAN at 500 eV (PAW, Γ point, dipole correction) then relaxed it for up to 12 steps, towards 0.12 eV/Å. Atoms tagged 0 stayed where the potentials put them, and those tagged 2 moved as one body. The undoped stacks' and crystalline oxides' values were calculated beforehand in the DFT code, with the same PAW files. A threshold shift is the vacuum step of a blank, which is the same stack with a layer of HfO₂, less this stack's.", "check_against_measurements": "This method missed its check: for six elements, differences between mean shifts were 0.32 V off, where 0.25 was allowed and predicting no change gives 0.44. That supports a large change's direction, and not its size. The other quantities are unchecked. No measured shift was compared for Lu.", "limits": "There is no silicon channel, gate metal or fixed charge, and the layer was put at the interface by hand. The potentials have no explicit long-range electrostatics. PET-MAD's energies favour large dipoles more than r²SCAN's do, so it probably exaggerates differences between layers. The slab's free faces can set its gap. The melt's height is fixed by an assumed volume for each oxide, which the added thickness mostly repeats.", "note": "This is one small glass. Its step scatters from glass to glass by 0.6 to 1.2 V, depending on the layer, so only the mean of many is a prediction. A state's shares are as the DFT code divides it among the atoms, and another division would give other shares.", "zero_of_the_shifts": "The blank only adds HfO₂ to HfO₂, which should shift nothing, yet its vacuum step lies 0.26 ± 0.05 V from that of the stack with no layer, for an unknown cause. So the zero of these shifts is unsure by about that much, and those from the blank were mostly more negative than the measured ones. This layer's mean shift is negative from the blank and positive from the stack with no layer, so the calculation doesn't show which way it moves a threshold.", "threshold_shift_of_all_cells_V": {"mean": -0.252, "standard_error": 0.076, "cells": 128, "mean_from_the_stack_with_no_layer": 0.013}, "r2SCAN": {"vacuum_step_hafnia_less_silica_eV": -0.567, "slab_gap_eV": 3.938, "highest_filled_state_shares": {"O": 0.85, "Si": 0.0, "Hf": 0.01, "Lu": 0.13}, "lowest_empty_state_shares": {"O": 0.62, "Si": 0.12, "Hf": 0.14, "Lu": 0.11}, "threshold_shift_V": -1.135, "largest_force_left_eV_per_angstrom": 0.5, "dopants": {"Lu": {"effective_coordination_number": 4.97, "oxygen_bond_angstrom": 2.203, "share_of_its_oxygens_on_Si": 0.46, "share_of_its_oxygens_on_Hf": 0.63}}, "Si_O_Si_bridges": 41, "oxygens_on_one_Si": 15, "O_O_bonds": 0}, "structure_from_the_learned_potentials": {"cell_angstrom": [10.5, 10.5, 29.0], "elements": "O O O O O Si Si Si Si O Si Si O O O O O O O O Si Si O O Si Si O O O O Si O O Si Si O O Si O O Si Si Si Si O Si O O O O O O Si Si O O O Si O O O O O Si O O O O O Si O O Hf O Hf Hf Hf Hf O O O O O O O O O O O Hf O O O O O O O O O O O O O O Hf Hf Hf O O O O O Hf Hf Hf O O O O O Hf Hf Hf Hf Hf Hf O Hf O Hf Hf O O O O O Hf Hf O O Hf O O O O Lu O O O O Lu Lu O O O Lu Lu Lu Lu Lu O O O O", "tags": "01101001111001001110010101100011110000111111101110000111000000000011100122111121112121122122212112121221121221212121121212212222112211112122211211111111111111111111", "positions_angstrom": [[1.5, 6.109, 8.554], [10.298, 2.342, 10.956], [4.616, 4.889, 14.498], [9.453, 1.032, 5.227], [8.547, 7.383, 14.008], [4.208, 8.184, 6.232], [9.647, 2.476, 6.022], [0.726, 3.981, 13.32], [0.915, 8.595, 11.274], [3.762, 10.468, 11.13], [7.878, 5.087, 9.393], [3.072, 6.487, 8.421], [7.533, 4.379, 7.923], [3.966, 2.47, 10.725], [8.498, 3.562, 5.609], [2.8, 2.696, 7.546], [1.78, 1.354, 9.587], [0.186, 3.121, 14.596], [3.46, 9.123, 13.259], [9.347, 2.106, 7.585], [7.524, 4.675, 6.337], [4.257, 2.284, 15.085], [7.769, 8.031, 7.666], [1.909, 3.008, 12.524], [6.704, 9.218, 7.696], [0.037, 6.776, 8.89], [1.283, 5.451, 13.694], [3.265, 4.152, 5.462], [8.193, 6.123, 5.952], [9.105, 8.671, 5.426], [0.372, 0.999, 10.322], [8.216, 2.241, 12.572], [9.512, 0.408, 9.643], [9.039, 3.183, 11.609], [9.963, 10.041, 5.738], [0.976, 9.902, 5.219], [5.645, 8.907, 6.511], [2.952, 1.328, 8.411], [6.162, 0.905, 11.006], [1.007, 0.28, 14.432], [5.536, 7.363, 9.919], [3.788, 8.941, 11.677], [7.066, 8.001, 14.33], [3.522, 3.32, 12.083], [9.362, 5.776, 9.365], [2.338, 2.895, 5.99], [6.822, 7.549, 15.904], [4.08, 6.684, 9.681], [8.051, 3.913, 10.502], [3.351, 7.867, 7.585], [0.69, 3.065, 5.857], [9.98, 10.101, 7.361], [4.397, 5.188, 6.1], [4.754, 1.061, 10.342], [5.908, 8.727, 9.086], [3.79, 4.851, 11.941], [5.934, 4.643, 5.897], [2.359, 10.478, 5.834], [3.961, 5.355, 7.668], [3.424, 9.337, 5.412], [2.252, 0.192, 7.466], [2.692, 1.472, 5.24], [4.458, 0.77, 8.674], [8.807, 7.499, 6.559], [10.143, 7.243, 7.422], [4.354, 6.725, 5.485], [0.159, 7.98, 9.983], [6.72, 6.217, 9.831], [7.882, 4.007, 15.134], [9.003, 0.622, 8.142], [7.481, 0.161, 7.712], [2.488, 8.217, 11.029], [4.02, 5.002, 23.352], [5.17, 3.251, 23.777], [8.05, 8.591, 19.597], [5.742, 3.577, 18.149], [10.434, 6.992, 14.298], [3.372, 5.091, 16.072], [10.42, 3.26, 23.781], [1.544, 10.235, 20.073], [4.585, 9.218, 16.545], [1.461, 3.287, 20.11], [2.728, 3.258, 23.728], [9.956, 5.377, 18.67], [5.491, 5.002, 21.963], [9.25, 0.182, 18.908], [4.38, 7.985, 19.233], [5.49, 8.504, 21.96], [10.417, 10.26, 23.776], [5.404, 7.761, 17.55], [7.975, 10.258, 23.726], [8.017, 8.508, 21.769], [5.492, 1.505, 21.958], [4.209, 4.088, 19.251], [2.726, 10.255, 23.723], [6.839, 9.582, 14.074], [7.37, 6.726, 19.942], [2.77, 1.51, 21.768], [10.277, 5.804, 15.996], [2.768, 8.509, 21.764], [7.482, 4.57, 17.844], [5.168, 10.254, 23.773], [5.165, 6.752, 23.776], [2.99, 6.928, 15.27], [2.494, 4.842, 19.64], [1.356, 10.26, 22.25], [9.921, 9.759, 17.07], [8.019, 5.006, 21.771], [10.416, 6.757, 23.777], [0.321, 8.292, 15.808], [7.974, 6.761, 23.726], [8.553, 0.121, 16.093], [6.609, 3.254, 22.251], [7.758, 1.472, 19.608], [1.359, 3.261, 22.252], [9.242, 2.861, 19.586], [6.529, 1.657, 17.992], [8.02, 1.51, 21.77], [6.941, 10.221, 20.227], [7.978, 3.258, 23.728], [2.55, 8.533, 19.636], [4.018, 8.503, 23.349], [9.269, 8.507, 23.354], [8.372, 4.789, 19.658], [6.605, 6.754, 22.252], [9.272, 5.007, 23.355], [2.724, 6.759, 23.719], [4.024, 1.504, 23.352], [1.623, 6.762, 20.051], [0.498, 6.727, 17.617], [6.607, 10.256, 22.251], [0.24, 8.509, 21.964], [2.735, 3.25, 15.264], [6.75, 3.316, 20.071], [1.181, 0.212, 17.125], [5.07, 5.71, 17.092], [9.272, 1.509, 23.355], [1.302, 1.815, 15.726], [0.242, 1.513, 21.965], [2.769, 5.004, 21.766], [1.354, 6.758, 22.248], [1.981, 8.194, 17.749], [5.758, 1.53, 14.948], [0.24, 5.008, 21.962], [9.93, 4.321, 12.379], [2.536, 9.137, 15.823], [5.114, 8.035, 11.413], [0.49, 8.045, 12.692], [0.843, 10.281, 11.372], [3.273, 0.915, 15.25], [6.496, 5.423, 15.284], [9.338, 3.983, 16.509], [0.306, 2.58, 17.279], [6.033, 6.939, 13.636], [9.633, 8.128, 18.346], [6.702, 1.023, 13.077], [3.985, 6.46, 13.289], [0.536, 1.574, 19.194], [6.478, 0.071, 16.368], [2.453, 0.639, 13.074], [2.085, 5.327, 17.689], [4.71, 3.155, 16.479], [6.919, 8.959, 18.026], [4.207, 2.329, 13.267]]}, "structure_after_r2SCAN": {"cell_angstrom": [10.5, 10.5, 29.0], "elements": "O O O O O Si Si Si Si O Si Si O O O O O O O O Si Si O O Si Si O O O O Si O O Si Si O O Si O O Si Si Si Si O Si O O O O O O Si Si O O O Si O O O O O Si O O O O O Si O O Hf O Hf Hf Hf Hf O O O O O O O O O O O Hf O O O O O O O O O O O O O O Hf Hf Hf O O O O O Hf Hf Hf O O O O O Hf Hf Hf Hf Hf Hf O Hf O Hf Hf O O O O O Hf Hf O O Hf O O O O Lu O O O O Lu Lu O O O Lu Lu Lu Lu Lu O O O O", "tags": "01101001111001001110010101100011110000111111101110000111000000000011100122111121112121122122212112121221121221212121121212212222112211112122211211111111111111111111", "positions_angstrom": [[1.5, 6.109, 8.554], [10.477, 2.441, 10.898], [5.308, 4.813, 14.405], [9.453, 1.032, 5.227], [8.922, 6.995, 14.142], [4.208, 8.184, 6.232], [9.647, 2.476, 6.022], [1.144, 4.071, 13.306], [0.952, 8.651, 11.214], [4.002, 10.427, 11.166], [7.927, 5.088, 9.398], [3.072, 6.487, 8.421], [7.533, 4.379, 7.923], [4.161, 2.436, 10.722], [8.498, 3.562, 5.609], [2.8, 2.696, 7.546], [1.854, 1.35, 9.61], [0.717, 3.337, 14.681], [3.556, 8.996, 13.252], [9.347, 2.106, 7.585], [7.524, 4.675, 6.337], [4.791, 2.067, 15.01], [7.769, 8.031, 7.666], [2.29, 3.062, 12.549], [6.704, 9.218, 7.696], [0.055, 6.806, 8.886], [1.756, 5.56, 13.588], [3.265, 4.152, 5.462], [8.193, 6.123, 5.952], [9.105, 8.671, 5.426], [0.428, 1.032, 10.318], [8.462, 2.349, 12.588], [9.543, 0.476, 9.646], [9.287, 3.292, 11.632], [9.963, 10.041, 5.738], [0.976, 9.902, 5.219], [5.645, 8.907, 6.511], [2.952, 1.328, 8.411], [6.387, 0.9, 10.774], [1.171, 0.66, 14.256], [5.559, 7.315, 9.901], [3.852, 8.878, 11.66], [7.55, 7.957, 13.94], [3.915, 3.309, 12.099], [9.381, 5.814, 9.345], [2.338, 2.895, 5.99], [6.99, 7.872, 15.494], [4.089, 6.664, 9.67], [8.226, 3.992, 10.562], [3.351, 7.867, 7.585], [0.69, 3.065, 5.857], [9.98, 10.101, 7.361], [4.397, 5.188, 6.1], [4.907, 1.032, 10.284], [5.91, 8.698, 9.08], [4.222, 4.829, 11.94], [5.934, 4.643, 5.897], [2.359, 10.478, 5.834], [3.961, 5.355, 7.668], [3.424, 9.337, 5.412], [2.252, 0.192, 7.466], [2.692, 1.472, 5.24], [4.458, 0.77, 8.674], [8.807, 7.499, 6.559], [10.143, 7.243, 7.422], [4.354, 6.725, 5.485], [0.177, 8.039, 9.929], [6.741, 6.182, 9.808], [8.199, 3.725, 15.416], [9.003, 0.622, 8.142], [7.481, 0.161, 7.712], [2.527, 8.321, 10.918], [4.87, 4.768, 23.308], [6.02, 3.017, 23.733], [8.727, 8.293, 19.526], [6.65, 3.427, 17.931], [10.906, 6.988, 14.288], [4.257, 4.869, 16.126], [11.27, 3.027, 23.737], [2.338, 10.036, 20.035], [5.119, 9.324, 16.772], [2.366, 3.071, 20.022], [3.578, 3.025, 23.684], [10.827, 5.196, 18.795], [6.341, 4.768, 21.919], [10.024, 0.046, 18.802], [5.036, 7.524, 19.082], [6.34, 8.27, 21.916], [11.267, 10.026, 23.732], [5.954, 7.594, 17.337], [8.825, 10.024, 23.682], [8.867, 8.274, 21.725], [6.341, 1.272, 21.914], [5.049, 3.954, 18.96], [3.575, 10.022, 23.679], [7.601, 9.439, 13.352], [8.145, 6.468, 20.01], [3.619, 1.277, 21.724], [10.81, 5.828, 16.037], [3.618, 8.276, 21.72], [8.366, 4.461, 17.932], [6.017, 10.021, 23.729], [6.015, 6.519, 23.732], [3.932, 6.833, 15.473], [3.371, 4.652, 19.584], [2.206, 10.027, 22.206], [10.616, 9.583, 17.021], [8.868, 4.773, 21.727], [11.266, 6.523, 23.733], [1.068, 8.321, 15.582], [8.824, 6.527, 23.682], [9.133, -0.297, 16.042], [7.459, 3.021, 22.207], [8.547, 1.27, 19.577], [2.209, 3.027, 22.208], [10.06, 2.638, 19.713], [7.386, 1.486, 17.874], [8.87, 1.276, 21.726], [7.733, 9.998, 20.149], [8.827, 3.024, 23.684], [3.316, 8.314, 19.595], [4.868, 8.27, 23.305], [10.118, 8.274, 23.31], [9.225, 4.539, 19.707], [7.455, 6.52, 22.208], [10.121, 4.773, 23.311], [3.574, 6.526, 23.675], [4.873, 1.27, 23.308], [2.424, 6.548, 20.019], [1.233, 6.511, 17.672], [7.456, 10.022, 22.207], [1.09, 8.276, 21.92], [3.358, 3.157, 15.272], [7.526, 3.091, 19.99], [1.858, 0.139, 16.997], [6.07, 5.488, 16.905], [10.122, 1.276, 23.311], [1.819, 1.821, 15.704], [1.091, 1.279, 21.92], [3.619, 4.77, 21.722], [2.204, 6.524, 22.204], [2.54, 8.109, 17.757], [6.176, 1.118, 14.812], [1.09, 4.775, 21.918], [10.271, 4.358, 12.429], [3.231, 9.06, 15.857], [5.151, 7.939, 11.41], [0.522, 8.047, 12.606], [0.874, 10.316, 11.349], [3.673, 0.775, 15.068], [7.252, 5.44, 14.963], [9.949, 3.923, 16.467], [0.796, 2.458, 17.276], [6.606, 6.845, 13.219], [10.294, 7.928, 18.25], [7.046, 0.92, 12.833], [4.522, 6.405, 13.31], [1.31, 1.382, 19.157], [7.095, -0.103, 16.396], [2.719, 0.68, 13.018], [2.868, 5.184, 17.634], [5.384, 2.899, 16.371], [7.535, 8.549, 17.977], [4.67, 2.285, 13.209]]}, "run_times": ["melt and quench of 2 cells with the learned potential PET-MAD, 64 runs (164 atoms): 2,737 to 4,659 s each on 4 vCPUs (AMD EPYC, Intel Xeon).", "r²SCAN relaxation, 128 runs (164 atoms): 130 to 1,307 s each on 16 vCPUs (AMD EPYC, Intel Xeon).", "HSE06 single point, 4 runs (164 atoms): 473 to 563 s each on 16 vCPUs (AMD EPYC)."]}